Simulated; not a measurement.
{"formula": "SiP2S6", "space_group": "R3", "property": "large polarons", "method": {"name": "r²SCAN+rVV10, by Fröhlich's model and Feynman's solution of it, from the band masses, the Born charges and the vibrations at Γ, with the response to a field in r²SCAN", "program": "dft", "known_error": "In our tests on six simple semiconductors and halides, the electrons' coupling lay within 20% of the value that follows from measurements in five (listed by Devreese, arXiv:cond-mat/0004497) and was half of it in CuCl (whose measured phonon we took from memory), and holes, edges of d or f bands and compounds of Pb, Bi or Po weren't tested."}, "notes": ["Masses are in electron masses, at the polar phonons' energy from each band edge, and α is the Fröhlich coupling. The model leaves out short-range forces, which can trap a carrier whatever its α.", "Here k is in the reciprocal vectors of the cell that is given.", "The remaining notes are on the crystal's structure and ground state.", "The gap in r²SCAN+rVV10 is typically 20 to 30% too narrow, by our tests."], "structure": {"cell": {"a": 5.808, "c": 18.972}, "sites": [["Si", "3a", 0, 0, 0], ["P", "3a", 0, 0, 0.276], ["P", "3a", 0, 0, 0.3897], ["S", "9b", 0.0093, 0.3102, 0.0811], ["S", "9b", 0.0088, 0.6999, 0.9186]], "relaxed_in": "r²SCAN+rVV10", "starting_structure": "a calculated one from the Alexandria database"}, "values": {"electron_frohlich_coupling": 0.632, "electron_polaron_binding_meV": 27, "electron_polaron_mass_m_e": 0.5, "hole_frohlich_coupling": 1.28, "hole_polaron_binding_meV": 55, "hole_polaron_mass_m_e": 2.1, "mean_longitudinal_polar_phonon_meV": 42}, "ground_state": {"method": "r²SCAN+rVV10", "program": "dft", "energy_above_hull_meV_per_atom": 41, "magnetic_order": "none"}, "notes_on_the_results": {"notes": ["ε∞ is 6.49 and ε₀ is 10.1, and 1/ε∞ − 1/ε₀, as a mean over directions, is 0.0519. The longitudinal polar modes that screen most lie between 22 and 72 meV. One mean stands for them only roughly.", "Electrons, at Γ: the conductivity mass is 0.44, and α uses ⟨√m⟩² = 0.45. Summed over the polar modes, α is 0.63, and with a mean phonon of 42 meV the length √(ħ/2mω) is 14.2 Å. The polaron is bound by 26.8 meV, and its mass is 0.50.", "Holes, at a point near k = (0.64, −0.33, 0.95): the conductivity mass is 1.5, and α uses ⟨√m⟩² = 2.0. Summed over the polar modes, α is 1.28, and with a mean phonon of 42 meV the length √(ħ/2mω) is 6.8 Å. The polaron is bound by 54.8 meV, and its mass is 2.1. With the band's anisotropy, the coupling is taken to add to the polaron's mass as α = 1.75 would in a round band. By direction and band, the masses run from about 0.81 to 11 or more, so one mass stands for them only roughly."]}, "run_times": {"this_property": ["r²SCAN+rVV10 finite-difference Γ-point phonons with their ground state (9 atoms, 98 k-points): 62 s on 16 vCPUs (Intel Xeon).", "r²SCAN DFPT permittivity and Born charges with their ground state (9 atoms, 98 k-points, further k-points of its own for the field's response): 17 s on 16 vCPUs (Intel Xeon).", "r²SCAN+rVV10 single point with band energies (9 atoms, 4×4×4 k-mesh, bands at 77 k-points): 15 s on 4 vCPUs (Intel Xeon).", "r²SCAN+rVV10 single point with band energies (9 atoms, 4×4×4 k-mesh, bands at 393 k-points): 14 s on 16 vCPUs (Intel Xeon).", "Together these used 26 vCPU-minutes."]}}